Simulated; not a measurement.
{"formula": "MgPtGa6", "space_group": "C2/m", "property": "electric field gradients and quadrupole couplings", "method": {"name": "r²SCAN", "program": "dft", "known_error": "These runs use's own PAW data, which differ from the ground state's."}, "notes": ["The gradients are for atoms at rest. Vzz is the tensor's principal value of largest size. A coupling is the size of eQVzz/h, for the isotope's tabulated quadrupole moment Q (Stone, IAEA, INDC(NDS)-0833, 2021). A site's number counts its element's sites in the structure's order.", "Spin–orbit coupling is left out, which can move the gradients at and beside Pt. In our tests it moved some heavy elements' by next to nothing, and Bi's in Bi₂Se₃ by over half.", "We haven't compared a gradient at Pt with measurement, so the known error doesn't cover it."], "caution": "Some of these results are doubtful; see the notes after them.", "values": {"sites": {"Mg": {"Vzz_1e21_V_per_m2": 2.49, "asymmetry": 0.97, "isotope": "25Mg", "quadrupole_coupling_size_MHz": 12.0, "highest_NQR_line_MHz": 3.19}, "Pt": {"Vzz_1e21_V_per_m2": 12.5, "asymmetry": 0.76, "Vzz_axis": "at 58° to its shortest bond (to Ga)"}, "Ga1": {"Vzz_1e21_V_per_m2": 9.11, "asymmetry": 0.55, "isotope": "69Ga", "quadrupole_coupling_size_MHz": 37.6, "highest_NQR_line_MHz": 19.7}, "Ga2": {"Vzz_1e21_V_per_m2": 10.4, "asymmetry": 0.78, "isotope": "69Ga", "quadrupole_coupling_size_MHz": 43.1, "highest_NQR_line_MHz": 23.6}}}, "structure": {"cell": {"a": 6.605, "b": 8.704, "c": 5.564, "beta": 112.99}, "sites": [["Mg", "2a", 0, 0, 0], ["Pt", "2c", 0, 0, 0.5], ["Ga", "4i", 0.4152, 0, 0.7195], ["Ga", "8j", 0.1293, 0.2496, 0.7579]], "relaxed_in": "r²SCAN", "starting_structure": "a calculated one from the Alexandria database"}, "ground_state": {"method": "r²SCAN", "program": "dft", "energy_above_hull_meV_per_atom": 119, "magnetic_order": "none"}, "notes_on_the_results": {"notes": ["By Löwdin's projections in the DFT code, Pt's d orbitals hold 9.05 electrons, and dxy + dx²−y² − (dxz + dyz)/2 − dz² is −0.19, with z along the axis of Vzz. These counts move charge from anions to cations, so they compare only between sites with like neighbours, and to about 0.03 electron. A positive imbalance makes Vzz more positive, but uneven p orbitals, which aren't counted, often outweigh it.", "The gradient at Pt is what is left of large parts that cancel.", "At Mg, Ga1 and Ga2, a coarser mesh of k-points may change the gradient by up to a quarter, or by 0.04 × 10²¹ V/m² where it is small.", "Where the asymmetry is near 1, Vzz's sign and axis say little."]}, "run_times": {"this_property": ["r²SCAN single point with electric field gradients (8 atoms, 2,880 k-points): 25 s on 16 vCPUs (Intel Xeon).", "r²SCAN single point with electric field gradients on a coarser k-mesh as a check (8 atoms, 1,280 k-points): 99 s on 4 vCPUs (Intel Xeon).", "r²SCAN single point (8 atoms, 576 k-points): 10 s on 16 vCPUs (AMD EPYC).", "Together these used 16 vCPU-minutes."]}}